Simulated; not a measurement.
{"material": "amorphous Sb₁₃Te₈₇", "nominal_atomic_percent": {"Sb": 13.0, "Te": 87.0}, "how_its_cells_were_made": "A learned potential (a NEP) cooled 6 melts of about 100 atoms (starting temperature 1200 K) at 0.7 to 2.1 K/ps, under 0.3 GPa, and another, PET-MAD, annealed them. VASP, in r²SCAN+rVV10 without spin, then relaxed each glass's atoms and volume at 0 K. The melts were cooled under a load, which was chosen to bring six trial glasses near their measured densities. So fast a quench leaves more disorder than a real glass has, and the composition may really crystallise or unmix.", "cell": "Number 2 of 6. One cell's values scatter about the glass's.", "atoms_in_the_cell": {"Sb": 12, "Te": 85}, "structure": {"method": "A learned potential's quench, last relaxed in r²SCAN+rVV10 by our DFT code.", "cubic_cell_side_angstrom": 15.279, "positions_angstrom": {"Sb": [[10.98, 3.32, 8.23], [7.1, 7.6, 9.9], [11.66, 10.31, 7.25], [3.6, 3.2, 11.5], [2.93, 2.3, 2.79], [6.55, 4.32, 1.4], [9.02, 11.7, 1.07], [13.33, 6.14, 10.71], [13.6, 14.99, 8.47], [0.13, 13.11, 12.24], [14.32, 10.89, 8.47], [6.67, 12.81, 12.91]], "Te": [[3.05, 1.23, 14.03], [10.24, 12.11, 8.85], [11.51, 10.36, 1.41], [3.24, 6.4, 2.31], [4.43, 8.12, 5.91], [7.71, 8.82, 1.38], [13.29, 8.38, 4.32], [5.84, 6.36, 3.86], [13.7, 2.12, 6.72], [0.94, 2.11, 10.61], [7.41, 0.34, 12.21], [10.73, 14.37, 7.16], [8.03, 3.0, 4.87], [0.45, 8.78, 3.1], [5.52, 9.82, 13.04], [4.39, 11.61, 3.48], [10.88, 2.28, 5.55], [8.52, 5.99, 5.35], [1.18, 5.41, 4.07], [7.45, 6.45, 14.99], [3.64, 13.92, 12.15], [4.79, 3.89, 5.54], [1.9, 12.02, 4.86], [0.27, 1.22, 13.16], [13.09, 9.06, 10.9], [11.91, 12.3, 5.01], [4.68, 7.07, 11.24], [0.97, 1.03, 5.4], [9.4, 12.2, 13.53], [2.61, 5.44, 6.48], [9.12, 11.56, 4.43], [6.66, 13.67, 7.22], [13.34, 12.79, 14.16], [5.96, 10.42, 5.35], [13.53, 5.49, 1.95], [15.13, 14.67, 3.4], [9.24, 14.77, 1.73], [3.03, 12.04, 7.52], [10.06, 6.26, 3.09], [14.59, 12.99, 6.45], [4.1, 1.71, 7.26], [5.57, 1.28, 2.57], [7.11, 3.57, 13.91], [6.85, 12.04, 9.47], [12.61, 1.04, 11.16], [11.94, 6.21, 7.56], [1.21, 15.01, 9.21], [12.76, 1.48, 0.34], [0.77, 5.98, 9.96], [9.83, 2.94, 14.43], [8.57, 5.4, 10.85], [3.47, 14.84, 5.59], [11.2, 6.94, 13.92], [8.19, 4.16, 8.43], [8.16, 9.36, 11.84], [5.26, 9.79, 0.66], [12.11, 9.6, 14.04], [12.02, 15.07, 2.5], [2.01, 12.19, 0.18], [3.25, 4.14, 0.55], [1.68, 5.28, 12.47], [10.55, 8.78, 9.73], [5.09, 0.38, 10.45], [11.5, 3.53, 11.34], [8.11, 14.16, 4.24], [0.29, 8.84, 6.78], [13.01, 12.84, 10.71], [10.02, 8.52, 4.94], [5.77, 13.15, 0.31], [4.45, 4.93, 9.34], [6.08, 0.68, 15.09], [13.37, 5.59, 5.27], [13.7, 5.75, 13.54], [7.23, 1.06, 8.06], [1.93, 9.67, 14.19], [9.97, 0.15, 13.92], [1.66, 0.16, 1.26], [2.69, 9.3, 8.15], [9.15, 3.31, 2.24], [14.71, 12.14, 1.23], [15.03, 7.51, 0.62], [14.77, 3.05, 1.45], [0.93, 10.29, 11.66], [9.76, 0.63, 9.37], [4.17, 11.68, 10.36]]}}, "density": {"method": "The volume that VASP's r²SCAN+rVV10 gave after the learned potential's quench.", "known_error": "It was about 4% under the measured density in 32 chalcogenide glasses and films.", "g_per_cm3": 5.73}, "thermal_conductivity": {"method": "Calculated by the harmonic theory of Allen and Feldman, in r²SCAN+rVV10 without spin, by our plane-wave PAW DFT code. That relaxed the cell's atoms again at its volume, to 0.003 eV/Å, and found its force constants by perturbation theory, at 300 eV and Γ. They were interpolated to 4×4×4 wavevectors. The long-ranged forces of the Born charges are left out in this cell, where the filled and empty levels at that k-point, which may be a defect's, lie within 0.5 eV, and the levels there are smeared by 0.05 eV. A mode's diffusivity sums its couplings to the others by the heat flux, and we gave that sum's delta function a Gaussian's standard deviation of 0.25 meV, which is four spacings of the lower half of the modes. The modes have Bose–Einstein statistics, and the structure is frozen at every temperature. Anharmonicity, the long free paths of sound waves, any electrons' heat and a film's interfaces are left out.", "known_error": "It usually reads low, and it failed its check on changes. For about 35 chalcogenide glasses and films at room temperature, it gave a median of about 0.75 of the measured value, and 0.6 to 1.15 for eight in ten. Most bulk selenides read about 0.7, as did Ge₂Sb₂Te₅, the best-measured film, while one laboratory's films and two Te-rich glasses mostly read high. It followed the changes among bulk Ge–Ga–Se glasses, but among like tellurides it did worse than assuming none. Other temperatures are unchecked, and many such glasses soften or crystallise below 600 K.", "cautions": ["Some of these results are doubtful; see the notes after them."], "at_300_k_w_per_m_k": 0.157, "along_x_y_and_z_at_300_k_w_per_m_k": [0.161, 0.165, 0.144], "by_temperature_w_per_m_k": {"100 K": 0.148, "150 K": 0.153, "200 K": 0.155, "250 K": 0.156, "300 K": 0.157, "400 K": 0.157, "500 K": 0.157, "600 K": 0.158}, "notes_on_the_results": {"cautions": ["In this cell, some interpolated modes away from Γ are imaginary, and are left out."]}}, "notes_on_the_results": {"remarks": ["4 of the 6 melts showed Bragg peaks at first, and ended amorphous only when cooled again, faster."]}, "run_times": ["r²SCAN+rVV10 relaxation, perturbation theory and Allen–Feldman sums in our DFT code (97 atoms): 2,317 s on 16 vCPUs (AMD EPYC)."]}